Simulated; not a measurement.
{"material": "monolayer ZrNCl on TiN(100)", "family": "contacts to monolayer semiconductors", "design": {"channel": "ZrNCl", "contact": "TiN", "face": null}, "system": "monolayer ZrNCl on TiN(100)", "channel": "ZrNCl", "contact": "TiN", "contact_structure": "rock salt", "contact_face": "(100)", "method": "One unstrained sheet on a slab of the contact, relaxed in r²SCAN+rVV10 by our DFT code, with 0.1 eV of Gaussian smearing, from a structure that the learned potential PET-MAD had chosen and relaxed. The free sheet's HSE06 band edges, with spin–orbit shifts from r²SCAN in VASP, are placed by the electrostatic potential at the sheet's innermost atoms. The values are the cells' weighted mean.", "check_against_measurements": {"summary": "Against published spectra of 18 monolayers on clean conductors (such as those of Bruix et al.), hole barriers were 0.20 eV off (root mean square, and 0.64 at worst), and the change from one channel to another 0.13 eV off, while three monolayer transistors' electron barriers (Xing et al. and Liu et al.) were 0.16 to 0.63 eV under the calculated ones. The change from one contact to another is much less sure: in those spectra it was 0.23 eV off, no better than predicting no change (0.20), and in devices, mostly of thicker flakes that were calculated as one sheet, it was 0.34 eV off against 0.42, a gain that rests on one laboratory's series, with only 5 of 14 large calculated changes measured at half their size or more. One more measured contact gave no result, as its relaxation didn't settle. A later comparison, with one spectrum each of MoSSe, WSSe, PtTe₂, phosphorene, arsenene and PbI₂ (such as that of Sakano et al.), was worse: their hole barriers were 0.38 eV off (0.73 for phosphorene), and a change of channel 0.41 eV, against 0.73 for predicting none. Beyond those, only the dichalcogenides of Mo and W, PtSe₂, InSe and GaSe were compared. The other properties, the metallic compounds and most of the other contacts weren't.", "properties": {"electron barrier": {"bar": "missed, with an error of 0.23 eV in a change of contact in spectra, against 0.20 for predicting no change, though it met the bar in devices and, over all the spectra, for a change of channel", "least_change_taken_as_resolved": "0.45 eV"}, "hole barrier": {"bar": "missed, with an error of 0.23 eV in a change of contact in spectra, against 0.20 for predicting no change, though it met the bar in devices and, over all the spectra, for a change of channel", "least_change_taken_as_resolved": "0.45 eV"}}, "failed": {"a barrier's change between two contacts, against spectra": "an error in a change of 0.23 eV, against a bar of 0.40 and 0.20 for predicting no change, though it beat that against devices"}}, "limits": "This is an ideal, clean and static contact to an undoped sheet, unlike a metal that is evaporated straight onto one. The free sheet's edges are moved rigidly, which leaves out the contact's screening of the gap and the mixing of their states. Barriers read from transistors can be far lower. Only pure Fe, Co and Ni have spin, and no charge density wave is looked for, though a contact's free top layer can relax into one. The sheet can shift one thin slab's work function by up to about 0.3 eV.", "caution": "Some of these results are doubtful; see the notes after them.", "definitions": "The electron barrier is the sheet's conduction edge less the Fermi level, and the hole barrier the Fermi level less its valence edge. The spacing is between the two facing planes of atoms. The work of separation parts the two without letting either relax.", "free_sheet": {"structure": "β", "lattice_A": [3.604, 3.604], "ionisation_energy_eV": 7.379, "electron_affinity_eV": 4.498}, "values": {"electron_barrier_eV": -0.014, "hole_barrier_eV": 2.895, "work_function_of_slab_underside_eV": 2.895, "vacuum_level_change_on_adding_sheet_eV": 1.72, "rigid_work_of_separation_J_per_m2": 0.799, "spacing_between_outer_planes_A": 2.769}, "cells": [{"contact_thickness": "5 planes", "contact_strains": [0.0447, 0.0052], "area_A2": 56.23, "weight": 0.5, "values": {"electron_barrier_eV": -0.013, "hole_barrier_eV": 2.894, "work_function_of_slab_underside_eV": 2.892, "vacuum_level_change_on_adding_sheet_eV": 1.725, "rigid_work_of_separation_J_per_m2": 0.802, "spacing_between_outer_planes_A": 2.763}, "largest_force_eV_per_A": 0.023, "structure_from_learned_potential": {"cell_A": [[0.0, 6.242, 0.0], [-9.009, -3.121, 0.0], [0.0, 0.0, 31.566]], "symbols": ["Zr", "Zr", "N", "N", "Cl", "Cl", "Zr", "Zr", "N", "N", "Cl", "Cl", "Zr", "Zr", "N", "N", "Cl", "Cl", "Zr", "Zr", "N", "N", "Cl", "Cl", "Zr", "Zr", "N", "N", "Cl", "Cl", "Ti", "Ti", "Ti", "Ti", "Ti", "Ti", "N", "N", "N", "N", "N", "N", "Ti", "Ti", "Ti", "Ti", "Ti", "Ti", "N", "N", "N", "N", "N", "N", "Ti", "Ti", "Ti", "Ti", "Ti", "Ti", "N", "N", "N", "N", "N", "N", "Ti", "Ti", "Ti", "Ti", "Ti", "Ti", "N", "N", "N", "N", "N", "N", "Ti", "Ti", "Ti", "Ti", "Ti", "Ti", "N", "N", "N", "N", "N", "N"], "positions_A": [[-15.63, 1.015, 22.766], [-13.832, 2.051, 20.162], [-15.643, 1.016, 20.56], [-13.83, 2.048, 22.3], [-15.631, 3.091, 24.564], [-15.571, 3.104, 18.249], [-12.022, 1.015, 22.766], [-10.216, 2.05, 20.162], [-12.024, 1.018, 20.558], [-10.217, 2.047, 22.3], [-12.026, 3.09, 24.563], [-12.022, 3.103, 18.235], [-13.822, 4.133, 22.767], [-12.023, 5.176, 20.169], [-13.816, 4.129, 20.568], [-12.023, 5.178, 22.303], [-13.827, 6.213, 24.566], [-13.857, 6.223, 18.298], [-8.414, 1.015, 22.766], [-6.607, 2.055, 20.166], [-8.403, 1.016, 20.56], [-6.609, 2.055, 22.301], [-8.421, 3.091, 24.564], [-8.475, 3.104, 18.248], [-10.222, 4.132, 22.768], [-8.431, 5.176, 20.166], [-10.229, 4.128, 20.569], [-8.427, 5.176, 22.302], [-10.225, 6.213, 24.566], [-10.194, 6.223, 18.301], [0.016, -0.002, 15.344], [-3.004, -0.0, 15.353], [-6.023, -0.002, 15.343], [-0.014, 3.12, 15.322], [-3.003, 3.121, 15.316], [-5.992, 3.12, 15.322], [-7.507, -1.56, 15.431], [-1.501, 1.561, 15.432], [-4.502, 1.561, 15.432], [-7.506, 1.56, 15.43], [-1.5, 4.681, 15.432], [-4.503, 4.682, 15.432], [-7.508, 1.56, 13.33], [-1.502, 4.681, 13.33], [-4.505, -1.56, 13.33], [-7.508, -1.56, 13.33], [-1.502, 1.56, 13.33], [-4.505, 1.56, 13.33], [-6.006, 3.121, 13.338], [-9.009, -3.121, 13.338], [-3.003, 0.0, 13.338], [-6.006, 0.0, 13.338], [-9.009, 0.0, 13.338], [-3.003, 3.121, 13.338], [-6.006, 0.0, 11.232], [-9.009, 0.0, 11.232], [-3.003, 3.121, 11.232], [-6.006, 3.121, 11.232], [-9.009, 3.121, 11.232], [-3.003, 0.0, 11.232], [-4.505, 1.56, 11.229], [-7.508, 1.56, 11.229], [-1.502, 4.681, 11.229], [-4.505, -1.56, 11.229], [-7.508, -1.56, 11.229], [-1.502, 1.56, 11.229], [-4.505, -1.56, 9.139], [-7.508, -1.56, 9.139], [-1.502, 1.56, 9.139], [-4.505, 1.56, 9.139], [-7.508, 1.56, 9.139], [-1.502, 4.681, 9.139], [-3.003, 0.0, 9.125], [-6.006, 0.0, 9.125], [0.0, 3.121, 9.125], [-3.003, 3.121, 9.125], [-6.006, 3.121, 9.125], [0.0, 0.0, 9.125], [-3.003, 3.121, 7.159], [-6.006, 3.121, 7.159], [0.0, 0.0, 7.159], [-3.003, 0.0, 7.159], [-6.006, 0.0, 7.159], [0.0, 3.121, 7.159], [-1.502, 4.681, 7.0], [-4.505, -1.56, 7.0], [-7.508, -1.56, 7.0], [-1.502, 1.56, 7.0], [-4.505, 1.56, 7.0], [-7.508, 1.56, 7.0]]}, "structure_after_dft": {"cell_A": [[0.0, 6.242, 0.0], [-9.009, -3.121, 0.0], [0.0, 0.0, 31.566]], "symbols": ["Zr", "Zr", "N", "N", "Cl", "Cl", "Zr", "Zr", "N", "N", "Cl", "Cl", "Zr", "Zr", "N", "N", "Cl", "Cl", "Zr", "Zr", "N", "N", "Cl", "Cl", "Zr", "Zr", "N", "N", "Cl", "Cl", "Ti", "Ti", "Ti", "Ti", "Ti", "Ti", "N", "N", "N", "N", "N", "N", "Ti", "Ti", "Ti", "Ti", "Ti", "Ti", "N", "N", "N", "N", "N", "N", "Ti", "Ti", "Ti", "Ti", "Ti", "Ti", "N", "N", "N", "N", "N", "N", "Ti", "Ti", "Ti", "Ti", "Ti", "Ti", "N", "N", "N", "N", "N", "N", "Ti", "Ti", "Ti", "Ti", "Ti", "Ti", "N", "N", "N", "N", "N", "N"], "positions_A": [[-15.629, 1.016, 22.668], [-13.831, 2.055, 20.08], [-15.639, 1.017, 20.476], [-13.828, 2.054, 22.222], [-15.628, 3.097, 24.475], [-15.563, 3.112, 18.172], [-12.022, 1.017, 22.666], [-10.216, 2.055, 20.08], [-12.022, 1.016, 20.469], [-10.218, 2.054, 22.222], [-12.023, 3.095, 24.474], [-12.021, 3.108, 18.159], [-13.823, 4.134, 22.67], [-12.023, 5.179, 20.091], [-13.817, 4.134, 20.484], [-12.023, 5.182, 22.225], [-13.823, 6.219, 24.476], [-13.869, 6.236, 18.207], [-8.416, 1.016, 22.668], [-6.608, 2.058, 20.088], [-8.406, 1.017, 20.476], [-6.612, 2.059, 22.225], [-8.418, 3.096, 24.475], [-8.48, 3.111, 18.172], [-10.222, 4.134, 22.67], [-8.429, 5.179, 20.088], [-10.227, 4.134, 20.484], [-8.425, 5.18, 22.225], [-10.222, 6.219, 24.476], [-10.178, 6.236, 18.208], [0.025, 0.0, 15.397], [-3.004, -0.001, 15.402], [-6.031, -0.0, 15.397], [-0.027, 3.12, 15.378], [-3.002, 3.12, 15.365], [-5.979, 3.121, 15.379], [-7.508, -1.561, 15.456], [-1.503, 1.559, 15.455], [-4.503, 1.559, 15.455], [-7.507, 1.56, 15.456], [-1.503, 4.682, 15.455], [-4.503, 4.682, 15.455], [-7.508, 1.56, 13.375], [-1.502, 4.681, 13.375], [-4.505, -1.56, 13.375], [-7.508, -1.56, 13.375], [-1.502, 1.56, 13.375], [-4.505, 1.56, 13.375], [-6.006, 3.121, 13.385], [-9.009, -3.121, 13.385], [-3.003, 0.0, 13.385], [-6.006, 0.0, 13.385], [-9.009, 0.0, 13.385], [-3.003, 3.121, 13.385], [-6.006, 0.0, 11.276], [-9.009, 0.0, 11.276], [-3.003, 3.121, 11.276], [-6.006, 3.121, 11.276], [-9.009, 3.121, 11.276], [-3.003, 0.0, 11.276], [-4.505, 1.56, 11.279], [-7.508, 1.56, 11.279], [-1.502, 4.681, 11.279], [-4.505, -1.56, 11.279], [-7.508, -1.56, 11.279], [-1.502, 1.56, 11.279], [-4.505, -1.56, 9.19], [-7.508, -1.56, 9.19], [-1.502, 1.56, 9.19], [-4.505, 1.56, 9.19], [-7.508, 1.56, 9.19], [-1.502, 4.681, 9.19], [-3.003, 0.0, 9.178], [-6.006, 0.0, 9.178], [0.0, 3.121, 9.178], [-3.003, 3.121, 9.178], [-6.006, 3.121, 9.178], [0.0, 0.0, 9.178], [-3.003, 3.121, 7.203], [-6.006, 3.121, 7.203], [0.0, 0.0, 7.203], [-3.003, 0.0, 7.203], [-6.006, 0.0, 7.203], [0.0, 3.121, 7.203], [-1.502, 4.681, 7.053], [-4.505, -1.56, 7.053], [-7.508, -1.56, 7.053], [-1.502, 1.56, 7.053], [-4.505, 1.56, 7.053], [-7.508, 1.56, 7.053]]}}, {"contact_thickness": "6 planes", "contact_strains": [0.0447, 0.0052], "area_A2": 56.23, "weight": 0.5, "values": {"electron_barrier_eV": -0.014, "hole_barrier_eV": 2.895, "work_function_of_slab_underside_eV": 2.899, "vacuum_level_change_on_adding_sheet_eV": 1.716, "rigid_work_of_separation_J_per_m2": 0.795, "spacing_between_outer_planes_A": 2.775}, "largest_force_eV_per_A": 0.029, "structure_from_learned_potential": {"cell_A": [[0.0, 6.242, 0.0], [-9.009, -3.121, 0.0], [0.0, 0.0, 33.677]], "symbols": ["Zr", "Zr", "N", "N", "Cl", "Cl", "Zr", "Zr", "N", "N", "Cl", "Cl", "Zr", "Zr", "N", "N", "Cl", "Cl", "Zr", "Zr", "N", "N", "Cl", "Cl", "Zr", "Zr", "N", "N", "Cl", "Cl", "Ti", "Ti", "Ti", "Ti", "Ti", "Ti", "N", "N", "N", "N", "N", "N", "Ti", "Ti", "Ti", "Ti", "Ti", "Ti", "N", "N", "N", "N", "N", "N", "Ti", "Ti", "Ti", "Ti", "Ti", "Ti", "N", "N", "N", "N", "N", "N", "Ti", "Ti", "Ti", "Ti", "Ti", "Ti", "N", "N", "N", "N", "N", "N", "Ti", "Ti", "Ti", "Ti", "Ti", "Ti", "N", "N", "N", "N", "N", "N", "Ti", "Ti", "Ti", "Ti", "Ti", "Ti", "N", "N", "N", "N", "N", "N"], "positions_A": [[-7.226, 4.137, 24.878], [-5.435, 5.181, 22.276], [-7.233, 4.133, 22.679], [-5.431, 5.18, 24.413], [-7.229, 6.218, 26.677], [-7.198, 6.229, 20.412], [-3.624, 4.14, 24.877], [-1.826, 5.176, 22.272], [-3.637, 4.141, 22.67], [-1.825, 5.173, 24.411], [-3.626, 6.218, 26.675], [-3.565, 6.231, 20.36], [-5.418, 7.261, 24.877], [-3.611, 8.301, 22.276], [-5.408, 7.262, 22.67], [-3.614, 8.301, 24.412], [-5.425, 9.338, 26.675], [-5.478, 9.352, 20.358], [-0.017, 4.14, 24.877], [1.789, 5.176, 22.272], [-0.019, 4.143, 22.669], [1.788, 5.172, 24.411], [-0.021, 6.216, 26.674], [-0.016, 6.23, 20.346], [-1.816, 7.258, 24.878], [-0.018, 8.302, 22.28], [-1.811, 7.255, 22.678], [-0.017, 8.302, 24.414], [-1.822, 9.339, 26.677], [-1.852, 9.35, 20.408], [-0.002, -0.001, 17.459], [-3.02, -0.001, 17.45], [-6.02, -0.001, 17.429], [0.001, 3.121, 17.423], [-2.988, 3.12, 17.43], [-5.99, 3.12, 17.451], [-7.507, -1.559, 17.541], [-1.5, 1.561, 17.541], [-4.503, 1.561, 17.539], [-7.506, 1.561, 17.541], [-1.5, 4.682, 17.54], [-4.503, 4.682, 17.54], [-7.508, 1.56, 15.437], [-1.502, 4.681, 15.437], [-4.505, -1.56, 15.437], [-7.508, -1.56, 15.437], [-1.502, 1.56, 15.437], [-4.505, 1.56, 15.437], [-6.006, 3.121, 15.449], [-9.009, -3.121, 15.449], [-3.003, 0.0, 15.449], [-6.006, 0.0, 15.449], [-9.009, 0.0, 15.449], [-3.003, 3.121, 15.449], [-6.006, 0.0, 13.358], [-9.009, 0.0, 13.358], [-3.003, 3.121, 13.358], [-6.006, 3.121, 13.358], [-9.009, 3.121, 13.358], [-3.003, 0.0, 13.358], [-4.505, 1.56, 13.319], [-7.508, 1.56, 13.319], [-1.502, 4.681, 13.319], [-4.505, -1.56, 13.319], [-7.508, -1.56, 13.319], [-1.502, 1.56, 13.319], [-4.505, -1.56, 11.215], [-7.508, -1.56, 11.215], [-1.502, 1.56, 11.215], [-4.505, 1.56, 11.215], [-7.508, 1.56, 11.215], [-1.502, 4.681, 11.215], [-3.003, 0.0, 11.249], [-6.006, 0.0, 11.249], [0.0, 3.121, 11.249], [-3.003, 3.121, 11.249], [-6.006, 3.121, 11.249], [0.0, 0.0, 11.249], [-3.003, 3.121, 9.14], [-6.006, 3.121, 9.14], [0.0, 0.0, 9.14], [-3.003, 0.0, 9.14], [-6.006, 0.0, 9.14], [0.0, 3.121, 9.14], [-1.502, 4.681, 9.123], [-4.505, -1.56, 9.123], [-7.508, -1.56, 9.123], [-1.502, 1.56, 9.123], [-4.505, 1.56, 9.123], [-7.508, 1.56, 9.123], [-1.502, 1.56, 7.16], [-4.505, 1.56, 7.16], [-7.508, 1.56, 7.16], [-1.502, 4.681, 7.16], [-4.505, -1.56, 7.16], [-7.508, -1.56, 7.16], [0.0, 3.121, 7.0], [-3.003, 3.121, 7.0], [-6.006, 3.121, 7.0], [0.0, 0.0, 7.0], [-3.003, 0.0, 7.0], [-6.006, 0.0, 7.0]]}, "structure_after_dft": {"cell_A": [[0.0, 6.242, 0.0], [-9.009, -3.121, 0.0], [0.0, 0.0, 33.677]], "symbols": ["Zr", "Zr", "N", "N", "Cl", "Cl", "Zr", "Zr", "N", "N", "Cl", "Cl", "Zr", "Zr", "N", "N", "Cl", "Cl", "Zr", "Zr", "N", "N", "Cl", "Cl", "Zr", "Zr", "N", "N", "Cl", "Cl", "Ti", "Ti", "Ti", "Ti", "Ti", "Ti", "N", "N", "N", "N", "N", "N", "Ti", "Ti", "Ti", "Ti", "Ti", "Ti", "N", "N", "N", "N", "N", "N", "Ti", "Ti", "Ti", "Ti", "Ti", "Ti", "N", "N", "N", "N", "N", "N", "Ti", "Ti", "Ti", "Ti", "Ti", "Ti", "N", "N", "N", "N", "N", "N", "Ti", "Ti", "Ti", "Ti", "Ti", "Ti", "N", "N", "N", "N", "N", "N", "Ti", "Ti", "Ti", "Ti", "Ti", "Ti", "N", "N", "N", "N", "N", "N"], "positions_A": [[-7.226, 4.137, 24.762], [-5.433, 5.181, 22.181], [-7.231, 4.137, 22.577], [-5.428, 5.183, 24.317], [-7.226, 6.221, 26.568], [-7.184, 6.238, 20.302], [-3.624, 4.14, 24.76], [-1.826, 5.178, 22.173], [-3.633, 4.141, 22.57], [-1.822, 5.177, 24.315], [-3.622, 6.22, 26.567], [-3.56, 6.234, 20.267], [-5.421, 7.261, 24.76], [-3.612, 8.302, 22.18], [-5.411, 7.262, 22.569], [-3.616, 8.303, 24.317], [-5.422, 9.341, 26.567], [-5.481, 9.355, 20.265], [-0.018, 4.14, 24.759], [1.79, 5.178, 22.173], [-0.018, 4.14, 22.562], [1.787, 5.177, 24.315], [-0.018, 6.219, 26.566], [-0.015, 6.231, 20.25], [-1.818, 7.258, 24.762], [-0.017, 8.302, 22.183], [-1.812, 7.258, 22.577], [-0.017, 8.305, 24.317], [-1.818, 9.342, 26.568], [-1.863, 9.359, 20.3], [-0.001, -0.001, 17.48], [-3.027, 0.0, 17.475], [-6.031, 0.0, 17.458], [0.001, 3.121, 17.445], [-2.977, 3.121, 17.459], [-5.983, 3.121, 17.476], [-7.509, -1.562, 17.536], [-1.5, 1.558, 17.537], [-4.504, 1.56, 17.538], [-7.509, 1.562, 17.537], [-1.5, 4.683, 17.537], [-4.505, 4.681, 17.538], [-7.508, 1.56, 15.451], [-1.502, 4.681, 15.451], [-4.505, -1.56, 15.451], [-7.508, -1.56, 15.451], [-1.502, 1.56, 15.451], [-4.505, 1.56, 15.451], [-6.006, 3.121, 15.484], [-9.009, -3.121, 15.484], [-3.003, 0.0, 15.484], [-6.006, 0.0, 15.484], [-9.009, 0.0, 15.484], [-3.003, 3.121, 15.484], [-6.006, 0.0, 13.385], [-9.009, 0.0, 13.385], [-3.003, 3.121, 13.385], [-6.006, 3.121, 13.385], [-9.009, 3.121, 13.385], [-3.003, 0.0, 13.385], [-4.505, 1.56, 13.35], [-7.508, 1.56, 13.35], [-1.502, 4.681, 13.35], [-4.505, -1.56, 13.35], [-7.508, -1.56, 13.35], [-1.502, 1.56, 13.35], [-4.505, -1.56, 11.264], [-7.508, -1.56, 11.264], [-1.502, 1.56, 11.264], [-4.505, 1.56, 11.264], [-7.508, 1.56, 11.264], [-1.502, 4.681, 11.264], [-3.003, 0.0, 11.299], [-6.006, 0.0, 11.299], [0.0, 3.121, 11.299], [-3.003, 3.121, 11.299], [-6.006, 3.121, 11.299], [0.0, 0.0, 11.299], [-3.003, 3.121, 9.207], [-6.006, 3.121, 9.207], [0.0, 0.0, 9.207], [-3.003, 0.0, 9.207], [-6.006, 0.0, 9.207], [0.0, 3.121, 9.207], [-1.502, 4.681, 9.173], [-4.505, -1.56, 9.173], [-7.508, -1.56, 9.173], [-1.502, 1.56, 9.173], [-4.505, 1.56, 9.173], [-7.508, 1.56, 9.173], [-1.502, 1.56, 7.216], [-4.505, 1.56, 7.216], [-7.508, 1.56, 7.216], [-1.502, 4.681, 7.216], [-4.505, -1.56, 7.216], [-7.508, -1.56, 7.216], [0.0, 3.121, 7.064], [-3.003, 3.121, 7.064], [-6.006, 3.121, 7.064], [0.0, 0.0, 7.064], [-3.003, 0.0, 7.064], [-6.006, 0.0, 7.064]]}}], "notes_on_the_results": {"known_limit": "For monolayer ZrNCl on TiN(100), the barriers depend on where in the sheet its HSE06 edges are lined up. If r²SCAN+rVV10's potential is read at the face that is away from the contact, in place of the innermost atoms, the electron barrier is about 0.13 eV higher, and the hole barrier as much lower, which is 5% of the sheet's gap. Which reading is the better is untested here, so that is an uncertainty, and not a correction. Both come from the same runs of our DFT code, and differ because the contact doesn't shift the potential evenly through the sheet.", "notes": ["in the slab's own method the sheet's conduction edge lies at −0.27 eV from the Fermi level, so with 0.1 eV of smearing electrons enter that band and hold the Fermi level there; the electron barrier uses HSE06's edge with its spin–orbit shift, which lies at +0.26 eV from that one", "some of the sheet's atoms lie about a bond's length from the contact's, so mixed states may lie in its gap"]}, "run_times": ["starting structure from the learned potential PET-MAD, 2 runs (90 to 102 atoms): 55 to 58 s each on 16 vCPUs (AMD EPYC).", "r²SCAN+rVV10 relaxation in our DFT code (90 atoms): 305 s on 16 vCPUs (AMD EPYC).", "r²SCAN+rVV10 single point in our DFT code, 2 runs (90 to 102 atoms): 87 to 125 s each on 60 vCPUs (AMD EPYC).", "r²SCAN+rVV10 single points on the whole and its two parts in our DFT code (90 atoms): 225 s on 16 vCPUs (AMD EPYC).", "r²SCAN+rVV10 relaxation in our DFT code (102 atoms): 292 s on 60 vCPUs (AMD EPYC).", "r²SCAN+rVV10 single points on the whole and its two parts in our DFT code (102 atoms): 202 s on 60 vCPUs (AMD EPYC)."]}